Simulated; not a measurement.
{"formula": "FePd8Au2", "space_group": "C2/m", "property": "Bader charges", "method": {"name": "r²SCAN, with Bader's analysis of the density", "program": "our DFT code", "known_error": "In our tests on over 100 crystals, our DFT code's and VASP's mean charges of an element differed by 0.01 e in the median, and by about 0.3 e at most, in perchlorates, where our DFT code's match a calculation with all the electrons."}, "notes": ["Sites are numbered by element in the order of the structure's list, and are given only where an element's atoms differ by 0.05 e or more.", "A Bader charge is not an oxidation state: in a salt it's usually smaller, and in an alloy it also counts how the atoms share the space.", "Our own script averages the atoms' charges, and gives any maximum of the density on a bond between two like atoms of a non-metal or metalloid to those atoms.", "Electrons between the atoms, as in an electride, count as an atom's unless the density has a maximum there.", "The values leave out spin–orbit coupling.", "The remaining notes are on the crystal's structure and ground state.", "r²SCAN puts the magnetic metals Cr, Fe and Co too low in energy beside many of their compounds, so one that has been made can seem unstable, most of all where that element is among its competing phases.", "r²SCAN can give a metal moments that are too large, or that the real one lacks, and can choose the wrong order."], "values": {"mean_charges_e": {"Fe": 0.9, "Pd": -0.08, "Au": -0.15}, "charges_of_unlike_sites_e": {"Pd1": -0.05, "Pd2": -0.05, "Pd3": -0.1, "Pd4": -0.11}, "mean_basin_volumes_Å3": {"Fe": 10.7, "Pd": 15.3, "Au": 17.2}}, "structure": {"cell": {"a": 14.146, "b": 3.944, "c": 6.223, "beta": 105.5}, "sites": [["Fe", "2a", 0, 0, 0], ["Pd", "4i", 0.0872, 0, 0.4409], ["Pd", "4i", 0.1768, 0, 0.9087], ["Pd", "4i", 0.3689, 0, 0.8295], ["Pd", "4i", 0.4568, 0, 0.27], ["Au", "4i", 0.2747, 0, 0.3612]], "relaxed_in": "r²SCAN", "starting_structure": "a calculated one from the Alexandria database"}, "ground_state": {"method": "r²SCAN", "program": "our DFT code", "energy_above_hull_meV_per_atom": 6, "magnetic_order": "ferromagnetic"}, "run_times": {"this_property": ["Our DFT code, r²SCAN single point with Bader charges (11 atoms, 640 k-points, spin-polarised): 88 s on 16 vCPUs (AMD EPYC)."]}}